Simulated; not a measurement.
{"film": "amorphous In–Ga–Zn oxide (In:Ga:Zn = 1:1:2)", "defect": "one added H", "method": "Plane-wave PAW DFT in VASP 6.6.1, with the potentials In_d, Ga_d_GW, Zn, O and H, at 450 eV, in a periodic amorphous cell of about 72 metal atoms, made self-consistent at the one k-point (¼, ¼, ¼). Each run begins with a rough one in PBEsol, which in a charged cell gives a BRMIX warning, as it starts from neutral atoms. Every run is a single point at a structure that r²SCAN relaxed in our DFT code, in a cell that a learned potential had quenched. A defect's structure is a minimum from a search about one site. It needn't be the lowest there, nor its charge the stable one. The cell has one defect for about 100 O, and a uniform background cancels any charge. Its O are matched to the perfect film's by the least movement, which also names any vacant site, and a distance from the defect is from the nearest of that site and its H. r²SCAN and LAK are meta-GGAs, and HSE06 is a screened hybrid. A quadrupole coupling, as NMR sees it, is C_Q = eQV_zz/h, where V_zz is the largest principal value in size of the electric field gradient at the nucleus, with the atoms at rest and no spin. η is that tensor's asymmetry, from 0 to 1, and near 1 the sign of C_Q means little. Q is 2.85783 for ²H, −25.58 for ¹⁷O, 772 for ¹¹⁵In, 107 for ⁷¹Ga and 122 for ⁶⁷Zn, in mb (Pyykkö, Mol. Phys. 116, 1328, 2018), the last good to 8%. The cores are frozen, so their polarisation is left out. The atoms described are any H, any hydroxyl's O, the nearest metal to any H on metal and, where electrons are trapped, the nearby metal or pair of metals whose spheres gain most s electrons in r²SCAN. Beside an H, those must also match the metals that hold the electrons in our DFT code. If that leaves no O or no metal, the most changed one is added, which is that within 4 Å whose 1s level the defect moves most, up or down. In, Ga and Zn count as bonded to O within 2.65, 2.35 and 2.5 Å, and to H within 2.45, 2.2 and 2.25, and H to O within 1.3.", "film's_making": "The film is modelled by 8 cubic, periodic and stoichiometric cells of 162 atoms, with no surface and no hydrogen of their own. A learned potential cooled each from a melt, at 30 K/ps from 1,900 to 700 K, at no pressure. Most compositions were cooled more slowly, but those like this one then tend to crystallise. r²SCAN relaxed the cells to zero pressure, though a cube keeps a shear stress of about 1 GPa, and aged them: it put a vacancy (neutral, and +2) or a proton at each O, or a hydride beside each metal atom, relaxed, undid that and relaxed again, and kept any form that was over 0.04 eV lower with no O–O or metal–metal bond. A wider search can still find lower ones. A sputtered or ALD film isn't made so, and its structure may differ.", "known_errors": "Against PySCF's r²SCAN with all electrons in 11 small molecules, the gradients at In, Ga and Zn were on average 10 to 12% too small with the usual potentials, and 2 to 4% with semicore ones, which free the next s and p shells. With either they were about 4% too small at O, and 3% too large at H. In four cells of amorphous InGaZnO₄, semicore potentials raised In's by 10%, Ga's by 9% and Zn's by 4%. No value here is corrected for that. In five defects' cells with the usual potentials, a cutoff of 600 eV or four k-points moved an element's in r²SCAN by under 1% on average. No larger cell was tried, and no second code has repeated a film.", "lab_check": "Against seven measured couplings of Zn, Ga and O in crystalline oxides and hydroxides, r²SCAN's median miss was 20%, which misses our bar of 15%, LAK's 20% and HSE06's 18%. r²SCAN's were 20 to 26% too small at three Ga, 43% at the one Zn, and up to 17% too large at three O. With semicore potentials, which we tried afterwards, its median miss was 18%. We found none at In or H, or in a film.", "series": "Quadrupole couplings: added H atoms in amorphous In–Ga–Zn oxide (In:Ga:Zn = 1:1:2)", "cell": {"name": "cell 1, site 132", "atoms_with_no_defect": "In18 Ga18 Zn36 O90", "side_Å": 12.81, "film's_density_g/cm³": 5.67}, "charge": "+1", "hydrogen_is": "a hydroxyl", "atoms_within_4_Å_of_the_defect_or_described_below,_by_their_numbers_in_this_cell,_xyz_in_Å": "H 162: 0.00 0.00 0.00; O 127: -0.09 -0.24 -0.95; O 122: 0.92 0.70 1.57; Ga 19: 0.84 -1.86 -1.13; Zn 38: -0.16 1.62 -1.79; Ga 26: 2.37 -0.39 1.29; O 80: 2.37 -1.52 -0.17; Zn 44: 0.36 2.51 1.31; O 152: -2.20 -1.78 0.36; O 110: -0.38 3.03 -0.43; O 128: 0.03 -3.36 -0.28; O 142: -2.00 1.46 -2.55; O 118: -1.48 -0.27 3.27; Ga 30: -1.22 -3.21 1.08; Ga 22: -2.81 -1.81 -1.40; O 120: 2.59 2.69 -0.50; In 6: 0.56 0.14 3.72; In 14: -3.29 -0.73 1.80; O 115: 2.15 -1.22 2.92; O 150: 2.98 0.36 -2.44; O 156: 0.95 -2.61 -2.78; O 154: 0.94 2.01 -3.29", "about_this_form": ["A wider search in r²SCAN has since found a lower form at this site and charge."], "nuclei": [{"nucleus": "²H of atom 162", "is": "a hydroxyl's H", "neighbours_(and_how_many_O_each_metal_has)": "nearest O at 0.981 and 1.95 Å; its O has Ga at 1.88 Å (4 O), Zn at 2.04 Å (4 O)", "C_Q_MHz": {"r²SCAN": 0.246, "LAK": 0.246, "HSE06": 0.248}, "η": {"r²SCAN": 0.13, "LAK": 0.13, "HSE06": 0.13}}, {"nucleus": "¹⁷O of atom 127", "is": "a hydroxyl's O", "neighbours_(and_how_many_O_each_metal_has)": "Ga at 1.88 Å (4 O), Zn at 2.04 Å (4 O); H at 0.981 Å", "from_the_defect_Å": 0.98, "in_the_perfect_film": "Ga at 1.83 Å (4 O), Ga at 1.96 Å (5 O), Zn at 2.00 Å (4 O)", "moved_from_there_Å": 1.17, "in_the_perfect_film_in_r²SCAN": {"C_Q_MHz": 4.76, "η": 0.68}, "C_Q_MHz": {"r²SCAN": 7.35, "LAK": 7.16, "HSE06": 7.47}, "η": {"r²SCAN": 0.57, "LAK": 0.67, "HSE06": 0.57}}, {"nucleus": "⁶⁷Zn of atom 38", "is": "the most changed metal within 4 Å", "neighbours": "O at 1.91, 1.97, 1.99 and 2.04 Å; nearest metal Zn at 3.06 Å", "from_the_defect_Å": 2.42, "in_the_perfect_film": "O at 1.85, 1.87 and 1.93 Å; nearest metal Zn at 2.90 Å", "moved_from_there_Å": 0.46, "in_the_perfect_film_in_r²SCAN": {"C_Q_MHz": 51.7, "η": 0.41}, "C_Q_MHz": {"r²SCAN": -14.7, "LAK": -14.9, "HSE06": -15.4}, "η": {"r²SCAN": 0.74, "LAK": 0.75, "HSE06": 0.74}}], "other_atoms_within_4_Å": {"columns": "the atom (and its neighbours), its distance from the defect in Å, C_Q in MHz in the perfect film in r²SCAN, the same here in r²SCAN, LAK and HSE06, and η here in r²SCAN", "rows": ["O 122 (InGaZn) 1.95 4.48 -3.78 -3.56 -3.89 0.75", "Ga 19 (4 O) 2.34 15.6 -17.4 -17.3 -18.1 0.43", "Ga 26 (4 O) 2.72 -17.3 -16.4 -16.3 -17.2 0.52", "O 80 (InGa2) 2.82 5.76 4.90 4.54 5.09 0.42", "Zn 44 (4 O) 2.85 23.5 23.9 24.3 24.1 0.54", "O 152 (InGa2) 2.85 5.83 5.96 5.59 6.17 0.17", "O 110 (InZn3) 3.09 1.59 0.73 0.66 0.73 0.85", "O 128 (InGa2) 3.38 5.32 5.85 5.43 6.12 0.14", "O 142 (InGaZn2) 3.55 -2.87 -2.46 -2.37 -2.54 0.34", "O 118 (In3Zn) 3.59 3.32 3.09 2.78 3.33 0.72", "Ga 30 (4 O) 3.60 -15.7 -16.1 -16.2 -16.9 0.84", "Ga 22 (4 O, was 5 O) 3.62 -11.8 -13.3 -13.3 -14.0 0.61", "O 120 (In2Zn) 3.76 3.68 3.76 3.35 4.04 0.66", "In 6 (6 O) 3.77 -183 -167 -165 -175 0.70", "In 14 (5 O) 3.82 -330 -313 -308 -330 0.36", "O 115 (InGaZn2) 3.83 1.80 -1.79 -1.66 -1.89 0.92", "O 150 (In3) 3.87 5.81 5.15 4.76 5.42 0.57", "O 156 (Ga2Zn, was InGa2Zn) 3.93 -2.70 4.25 -4.03 -4.45 1.00", "O 154 (In2Zn) 3.97 5.37 5.92 5.45 6.18 0.15"]}, "run_times": ["r²SCAN ground state, with core levels and field gradients, in VASP, 2 runs (162 to 163 atoms): 506 to 581 s each on 16 vCPUs (AMD EPYC).", "LAK ground state, with core levels and field gradients, in VASP (163 atoms): 821 s on 16 vCPUs (AMD EPYC).", "HSE06 ground state, with core levels and field gradients, in VASP (163 atoms): 3,626 s on 16 vCPUs (AMD EPYC)."]}